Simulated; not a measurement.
{"formula": "Sr2Pd3AuAs4", "space_group": "P-4m2", "property": "Bader charges", "method": {"name": "r²SCAN, with Bader's analysis of the density", "program": "our DFT code", "known_error": "In our tests on over 100 crystals, our DFT code's and VASP's mean charges of an element differed by 0.01 e in the median, and by about 0.3 e at most, in perchlorates, where our DFT code's match a calculation with all the electrons."}, "notes": ["Sites are numbered by element in the order of the structure's list, and are given only where an element's atoms differ by 0.05 e or more.", "A Bader charge is not an oxidation state: in a salt it's usually smaller, and in an alloy it also counts how the atoms share the space.", "Our own script averages the atoms' charges, and gives any maximum of the density on a bond between two like atoms of a non-metal or metalloid to those atoms.", "Electrons between the atoms, as in an electride, count as an atom's unless the density has a maximum there.", "The values leave out spin–orbit coupling."], "values": {"mean_charges_e": {"Sr": 1.44, "Pd": -0.38, "Au": -0.45, "As": -0.32}, "charges_of_unlike_sites_e": {"Pd1": -0.27, "Pd2": -0.44, "As1": -0.26, "As2": -0.25, "As3": -0.39}, "mean_basin_volumes_Å3": {"Sr": 18.4, "Pd": 20.1, "Au": 22.9, "As": 21.1}}, "structure": {"cell": {"a": 4.478, "c": 10.186}, "sites": [["Sr", "2g", 0, 0.5, 0.2521], ["Pd", "1a", 0, 0, 0], ["Pd", "2g", 0, 0.5, 0.6164], ["Au", "1b", 0.5, 0.5, 0], ["As", "1c", 0.5, 0.5, 0.5], ["As", "1d", 0, 0, 0.5], ["As", "2g", 0, 0.5, 0.8609]], "relaxed_in": "r²SCAN", "starting_structure": "a calculated one from the Alexandria database"}, "ground_state": {"method": "r²SCAN", "program": "our DFT code", "energy_above_hull_meV_per_atom": 45, "magnetic_order": "none"}, "run_times": {"this_property": ["Our DFT code, r²SCAN single point with Bader charges (10 atoms, 432 k-points): 44 s on 4 vCPUs (AMD EPYC)."]}}